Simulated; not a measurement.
{"formula": "Al2C", "space_group": "P-3m1", "property": "band gap", "method": {"name": "HSE06, without phonons or spin–orbit coupling", "program": "dft", "known_error": "In our tests HSE06 closed several narrow gaps, of up to 0.3 eV, and an optical one of 0.75 eV. A zero can also be false where the real crystal has a lower symmetry."}, "structure": {"cell": {"a": 3.076, "c": 4.482}, "sites": [["Al", "2d", "1/3", "2/3", 0.2312], ["C", "1a", 0, 0, 0]], "relaxed_in": "r²SCAN", "starting_structure": "a calculated one from the Open Quantum Materials Database"}, "values": {"band_gap_eV": 0.0}, "ground_state": {"method": "r²SCAN", "program": "dft", "energy_above_hull_meV_per_atom": 118, "band_gap_eV": 0.0, "magnetic_order": "none"}, "run_times": {"this_property": ["HSE06 single point with band energies (3 atoms, 450 k-points, bands at 3 k-points): 6 s on 16 vCPUs (AMD EPYC)."]}}